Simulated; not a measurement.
{"formula": "W2MoTe4Se2", "space_group": "P3m1", "property": "spin–orbit splittings at the band edges", "method": {"name": "r²SCAN with spin–orbit coupling", "program": "The DFT code for the states' shares on the atoms", "known_error": "In our tests on 11 semiconductors with no atom heavier than tellurium, r²SCAN's split-off energies were typically 5% under the measured ones (in Carrier and Wei, arXiv:cond-mat/0403409), while its gaps are usually too narrow, and its spin splittings have had only one test against measurement (Sakano et al., arXiv:1205.3005)."}, "notes": ["The bands, and so the gap, were made self-consistent with spin–orbit coupling, with no atom moved.", "The remaining notes are on the crystal's structure and ground state.", "The ground state's two gaps alone don't show whether spin–orbit coupling has inverted the bands.", "With spin–orbit coupling a gap in r²SCAN+rVV10 is usually too narrow, unless the bands are inverted, so it needn't be nearer the real one than the gap without."], "caution": "Some of these results are doubtful; see the notes after them.", "structure": {"cell": {"a": 3.451, "c": 21.482}, "sites": [["W", "1a", 0, 0, 0], ["W", "1a", 0, 0, 0.3481], ["Mo", "1b", "1/3", "2/3", 0.6654], ["Te", "1a", 0, 0, 0.5803], ["Te", "1a", 0, 0, 0.7505], ["Te", "1b", "1/3", "2/3", 0.0854], ["Te", "1b", "1/3", "2/3", 0.9146], ["Se", "1b", "1/3", "2/3", 0.2729], ["Se", "1b", "1/3", "2/3", 0.4233]], "relaxed_in": "r²SCAN+rVV10", "starting_structure": "a calculated one from the Alexandria database"}, "values": {"r²SCAN_gap_without_the_coupling_eV": 0.47, "r²SCAN_gap_with_the_coupling_eV": 0.21, "valence_top_at": "H", "conduction_bottom_at": "H", "valence_spin_splitting_meV": 490, "conduction_spin_splitting_meV": 19}, "ground_state": {"method": "r²SCAN+rVV10", "program": "dft", "energy_above_hull_meV_per_atom": 52, "magnetic_order": "none"}, "notes_on_the_results": {"notes": ["In so narrow a gap the coupling may have inverted the bands, which this calculation doesn't check.", "Without the coupling, neither edge is a threefold level that lies clear of the other bands, so no split-off energy is given.", "Spins at the valence edge: the band's two branches lie 493 meV apart, with their spins along [0 0 1]. The second branch is taken as the nearest level with an opposed spin that has over half in common with the edge (here 93%). That is the sum, over the atoms, of the smaller of the two states' shares on each, from a further run that projected them on atomic orbitals. A nearer level with an opposed spin lies 277 meV lower than the edge, but has only 12% in common with it by their shares on the atoms, and so is taken as another band's. The splitting includes any repulsion from that band. The edge is a valley away from the k-points at which time reversal makes them meet, so it has no linear coefficient.", "Spins at the conduction edge: the band's two branches lie 19 meV apart, with their spins along [0 0 1]. The edge is a valley away from the k-points at which time reversal makes them meet, so it has no linear coefficient.", "The remaining notes are on the crystal's structure and ground state.", "In r²SCAN+rVV10, a gap as narrow as this crystal's is often half the real one, or less."]}, "run_times": {"this_property": ["r²SCAN single point, 2 runs (9 atoms): 12 s (98 k-points) and 17 s (225 k-points) on 4 vCPUs (AMD EPYC).", "r²SCAN single point with band energies, 2 runs (9 atoms, 144 k-points): 17 s (bands at 14 k-points) and 33 s (bands at 78 k-points) on 4 vCPUs (AMD EPYC).", "r²SCAN+SOC single point with band energies (9 atoms, 144 k-points, with a search for the band edges over many further k-points): 54 s on 16 vCPUs (AMD EPYC).", "r²SCAN+SOC single point with band energies (9 atoms, 144 k-points, bands at 3 k-points): 3.8 min on 4 vCPUs (Intel Xeon).", "Together these used 35 vCPU-minutes."]}}